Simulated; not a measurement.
{"formula": "Sc5Au2Si2", "space_group": "Cmce", "property": "electric field gradients and quadrupole couplings", "method": {"name": "r²SCAN", "program": "dft", "known_error": "These runs use's own PAW data, which differ from the ground state's."}, "notes": ["The gradients are for atoms at rest. Vzz is the tensor's principal value of largest size. A coupling is the size of eQVzz/h, for the isotope's tabulated quadrupole moment Q (Stone, IAEA, INDC(NDS)-0833, 2021). A site's number counts its element's sites in the structure's order.", "Spin–orbit coupling is left out, which can move the gradients at and beside Au. In our tests it moved some heavy elements' by next to nothing, and Bi's in Bi₂Se₃ by over half."], "caution": "Some of these results are doubtful; see the notes after them.", "structure": {"cell": {"a": 14.618, "b": 6.981, "c": 6.995}, "sites": [["Sc", "4a", 0, 0, 0], ["Sc", "16g", 0.1325, 0.1787, 0.327], ["Au", "8d", 0.2105, 0, 0], ["Si", "8f", 0, 0.1229, 0.6242]], "relaxed_in": "r²SCAN", "starting_structure": "a calculated one from the Alexandria database"}, "values": {"sites": {"Sc1": {"Vzz_1e21_V_per_m2": 1.77, "asymmetry": 0.03, "isotope": "45Sc", "quadrupole_coupling_size_MHz": 9.43, "highest_NQR_line_MHz": 2.02}, "Sc2": {"Vzz_1e21_V_per_m2": 1.9, "asymmetry": 0.27, "isotope": "45Sc", "quadrupole_coupling_size_MHz": 10.1, "highest_NQR_line_MHz": 2.15}, "Au": {"Vzz_1e21_V_per_m2": -24.6, "asymmetry": 0.34, "Vzz_axis": "along a (towards a neighbouring Sc)", "isotope": "197Au", "quadrupole_coupling_size_MHz": 326, "highest_NQR_line_MHz": 166}, "Si": {"Vzz_1e21_V_per_m2": 2.38, "asymmetry": 0.43}}}, "ground_state": {"method": "r²SCAN", "program": "dft", "energy_above_hull_meV_per_atom": 24, "magnetic_order": "none"}, "notes_on_the_results": {"notes": ["By Löwdin's projections in the DFT code, Au's d orbitals hold 9.58 electrons, and dxy + dx²−y² − (dxz + dyz)/2 − dz² is +0.02, with z along the axis of Vzz. These counts move charge from anions to cations, so they compare only between sites with like neighbours, and to about 0.03 electron. A positive imbalance makes Vzz more positive, but uneven p orbitals, which aren't counted, often outweigh it.", "The gradient at Au is less sure than the known error says. Those of linear gold(I) were 11 to 38% too small, and those of square-planar gold(III) up to 1.9 mm/s off, most of all where the measured one is near zero.", "At Sc1, Sc2 and Si, a coarser mesh of k-points may change the gradient by up to a quarter, or by 0.04 × 10²¹ V/m² where it is small."]}, "run_times": {"this_property": ["r²SCAN single point with electric field gradients (18 atoms, 640 k-points): 3.2 min on 4 vCPUs (Intel Xeon).", "r²SCAN single point with electric field gradients on a coarser k-mesh as a check (18 atoms, 300 k-points): 84 s on 4 vCPUs (Intel Xeon).", "r²SCAN single point (18 atoms, 300 k-points): 17 s on 16 vCPUs (AMD EPYC).", "Together these used 23 vCPU-minutes."]}}